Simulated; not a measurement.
{"series": "surface segregation, as the cover changes (dopant: Pb; crystal: Ge; face: (001)-2×1; in a cell of four dimers)", "what_changes": "the cover", "about": "These values are gathered from the members' own records, and the series may have further members that aren't given here. A pair of members is compared in the methods that have both. The methods disagree on it if two put it in opposite orders, each by more than any stated margin, and it's otherwise too close to tell if one is within that margin. Signs are counted likewise. A percentage is null where the mean size is within the margin. Agreement between methods doesn't show that they're right.", "quantities": [{"quantity": "the segregation energy from a deep layer to the lowest site in the outermost layer of the atoms that it replaces, with any cover left in place, in eV", "methods_and_checks": ["Plane-wave PAW DFT on slabs in the DFT code, with no zero-point terms. The structures were relaxed with r²SCAN+rVV10, and any other method is a single point on those. This sort of step missed our check against measurements. Against 6 measured segregation enthalpies on Si(001) and Ge(001), r²SCAN+rVV10 was off by 0.29 eV on average (53% of their mean size), and too low in 4. On the same structures the error was 0.30 eV (53%) in HSE06-D3(BJ), 0.26 eV (47%) in rev-vdW-DF2, 0.28 eV (51%) in RPBE. Of 9 differences over 0.3 eV between those cases, r²SCAN+rVV10 had the right sign in 8, and was off by 0.39 eV (72%) on average. The references are all one laboratory's, from growth that may not have reached equilibrium, and no compound was checked. RPBE has no dispersion term, so can put a state that dispersion binds, as it does a large adsorbed molecule, far too high. The methods' agreement is therefore also counted without it. "], "members": [{"member": "Cl", "r²SCAN+rVV10": -0.2, "HSE06-D3(BJ)": -0.1, "rev-vdW-DF2": -0.23, "RPBE": -0.25}, {"member": "H", "r²SCAN+rVV10": -0.04, "HSE06-D3(BJ)": 0.02, "rev-vdW-DF2": -0.07, "RPBE": -0.08}, {"member": "none", "note": "Its own record lists a doubt.", "r²SCAN+rVV10": -1.22, "HSE06-D3(BJ)": -1.15, "rev-vdW-DF2": -1.17, "RPBE": -1.24}], "agreement": {"margin": 0.03, "all methods but RPBE": {"on_each_member's_sign": {"agree": 2, "disagree": 0, "too_close_to_tell": 1}, "on_each_pair's_order": {"agree": 3, "disagree": 0}}, "all methods": {"on_each_member's_sign": {"agree": 2, "disagree": 0, "too_close_to_tell": 1}, "on_each_pair's_order": {"agree": 3, "disagree": 0}}, "HSE06-D3(BJ) against r²SCAN+rVV10": {"on_each_member's_sign": {"agree": 2, "disagree": 0, "too_close_to_tell": 1}, "on_each_pair's_order": {"agree": 3, "disagree": 0}, "mean_difference": 0.0767, "mean_absolute_difference_as_percent_of_the_mean_size": 15.8, "mean_absolute_difference_in_changes_between_members_as_percent_of_their_mean_size": 3.4}, "rev-vdW-DF2 against r²SCAN+rVV10": {"on_each_member's_sign": {"agree": 3, "disagree": 0}, "on_each_pair's_order": {"agree": 3, "disagree": 0}, "mean_difference": -0.00333, "mean_absolute_difference_as_percent_of_the_mean_size": 7.5, "mean_absolute_difference_in_changes_between_members_as_percent_of_their_mean_size": 6.8}, "RPBE against r²SCAN+rVV10": {"on_each_member's_sign": {"agree": 3, "disagree": 0}, "on_each_pair's_order": {"agree": 3, "disagree": 0}, "mean_difference": -0.0367, "mean_absolute_difference_as_percent_of_the_mean_size": 7.5, "mean_absolute_difference_in_changes_between_members_as_percent_of_their_mean_size": 2.5}}}, {"quantity": "the segregation energy from a deep layer to the lowest site in the second outermost layer of the atoms that it replaces, with any cover left in place, in eV", "methods_and_checks": ["Plane-wave PAW DFT on slabs in the DFT code, with no zero-point terms. The structures were relaxed with r²SCAN+rVV10, and any other method is a single point on those. This sort of step missed our check against measurements. Against 6 measured segregation enthalpies on Si(001) and Ge(001), r²SCAN+rVV10 was off by 0.29 eV on average (53% of their mean size), and too low in 4. On the same structures the error was 0.30 eV (53%) in HSE06-D3(BJ), 0.26 eV (47%) in rev-vdW-DF2, 0.28 eV (51%) in RPBE. Of 9 differences over 0.3 eV between those cases, r²SCAN+rVV10 had the right sign in 8, and was off by 0.39 eV (72%) on average. The references are all one laboratory's, from growth that may not have reached equilibrium, and no compound was checked. RPBE has no dispersion term, so can put a state that dispersion binds, as it does a large adsorbed molecule, far too high. The methods' agreement is therefore also counted without it. "], "members": [{"member": "Cl", "r²SCAN+rVV10": -0.16, "HSE06-D3(BJ)": -0.11, "rev-vdW-DF2": -0.16, "RPBE": -0.12}, {"member": "H", "r²SCAN+rVV10": -0.18, "HSE06-D3(BJ)": -0.13, "rev-vdW-DF2": -0.17, "RPBE": -0.16}, {"member": "none", "note": "Its own record lists a doubt.", "r²SCAN+rVV10": -0.46, "HSE06-D3(BJ)": -0.35, "rev-vdW-DF2": -0.51, "RPBE": -0.51}], "agreement": {"margin": 0.03, "all methods but RPBE": {"on_each_member's_sign": {"agree": 3, "disagree": 0}, "on_each_pair's_order": {"agree": 2, "disagree": 0, "too_close_to_tell": 1}}, "all methods": {"on_each_member's_sign": {"agree": 3, "disagree": 0}, "on_each_pair's_order": {"agree": 2, "disagree": 0, "too_close_to_tell": 1}}, "HSE06-D3(BJ) against r²SCAN+rVV10": {"on_each_member's_sign": {"agree": 3, "disagree": 0}, "on_each_pair's_order": {"agree": 2, "disagree": 0, "too_close_to_tell": 1}, "mean_difference": 0.07, "mean_absolute_difference_as_percent_of_the_mean_size": 26.3, "mean_absolute_difference_in_changes_between_members_as_percent_of_their_mean_size": 20.0}, "rev-vdW-DF2 against r²SCAN+rVV10": {"on_each_member's_sign": {"agree": 3, "disagree": 0}, "on_each_pair's_order": {"agree": 2, "disagree": 0, "too_close_to_tell": 1}, "mean_difference": -0.0133, "mean_absolute_difference_as_percent_of_the_mean_size": 7.5, "mean_absolute_difference_in_changes_between_members_as_percent_of_their_mean_size": 20.0}, "RPBE against r²SCAN+rVV10": {"on_each_member's_sign": {"agree": 3, "disagree": 0}, "on_each_pair's_order": {"agree": 2, "disagree": 0, "too_close_to_tell": 1}, "mean_difference": 0.00333, "mean_absolute_difference_as_percent_of_the_mean_size": 13.7, "mean_absolute_difference_in_changes_between_members_as_percent_of_their_mean_size": 30.0}}}]}